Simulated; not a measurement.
{"formula": "MgTiPdIn", "space_group": "P4mm", "property": "orbital make-up of the electronic states", "method": {"name": "r²SCAN, with Löwdin's projections of the states", "program": "our DFT code", "known_error": "In our tests on 61 crystals, our DFT code and VASP agreed within 0.05 eV on a centre and 1 point on a share nine times in ten, but another choice of orbitals often changes a share by 10 to 60% of itself, and typically moves a centre by 0.1 eV, or by 0.3 for an early metal's d and 0.7 for a metal's p."}, "notes": ["Our DFT code projects the states on free atoms' orbitals, made orthogonal by Löwdin's method, and our own script averages over energy, so counts and shares are approximate.", "A shell's centre is the mean energy of the middle 80% of its filled states, over all its element's atoms, and its marks are the means around their 10% and 90% points. Its count includes its share of the bonds, so a formally empty shell has one too.", "Energies are from the Fermi level, and states are counted down to −12 eV, or −17 for Ti 3d, In 5s and In 5p. A shell may have gaps between its marks, so its centre is a mean and needn't be a level. Weight in a distant band can pull a mark far out, and the centre too.", "Densities of states are of both spins, and are converged to about 5%, except beside narrow peaks and in dips. Those at the Fermi level are averaged over about 0.1 eV, so beside a steep edge they take in its tail.", "The rest of the states lies in shells that aren't named, such as most elements' outer s, or in no orbital, as between the atoms. Most metals' empty p shells aren't projected on, so their neighbours' counts and shares take in part of that weight.", "These states are calculated without spin–orbit coupling, which would split In 5p.", "The remaining notes are on the crystal's structure and ground state.", "r²SCAN can give a metal moments that are too large, or that the real one lacks, and can choose the wrong order."], "caution": "The crystal's structure or ground state is in some doubt; see the notes after the results.", "structure": {"cell": {"a": 3.059, "c": 7.768}, "sites": [["Mg", "1a", 0, 0, 0], ["Ti", "1a", 0, 0, 0.429], ["Pd", "1b", 0.5, 0.5, 0.2167], ["In", "1b", 0.5, 0.5, 0.7004]], "relaxed_in": "r²SCAN", "starting_structure": "a calculated one from the Alexandria database"}, "values": {"filled_shells": {"Ti 3d": {"electrons_per_atom": 2.9, "centre_eV": -1.68, "lower_mark_eV": -4.4, "upper_mark_eV": -0.2}, "Pd 4d": {"electrons_per_atom": 9.4, "centre_eV": -3.68, "lower_mark_eV": -4.7, "upper_mark_eV": -2.4}, "In 5s": {"electrons_per_atom": 1.2, "centre_eV": -6.04, "lower_mark_eV": -8.9, "upper_mark_eV": -2.3}, "In 5p": {"electrons_per_atom": 2.7, "centre_eV": -3.13, "lower_mark_eV": -7.1, "upper_mark_eV": -0.8}}, "states_at_the_fermi_level_per_eV_per_atom": 0.58, "mean_states_per_eV_per_atom_in_ranges_from_the_fermi_level": {"−1.5 to 0 eV": 0.55, "−0.3 to 0 eV": 0.58, "0 to 0.3 eV": 0.59, "0 to 1.5 eV": 0.7}, "shares_at_the_fermi_level_percent": {"Ti 3d": 56, "Pd 4d": 13, "In 5p": 11, "In 5s": 2, "the rest": 19}, "states_at_the_fermi_level_per_eV_per_atom_of_its_element": {"Ti 3d": 1.29, "Pd 4d": 0.29, "In 5s": 0.048, "In 5p": 0.25}}, "ground_state": {"method": "r²SCAN", "program": "our DFT code", "energy_above_hull_meV_per_atom": 66, "magnetic_order": "ferromagnetic", "kind_of_order_is_decided_in_this_method": false}, "notes_on_the_results": {"notes": ["Within 1.5 eV of the Fermi level the density of states, per eV and atom and averaged over about 0.1 eV, is highest (1.04) at the upper end of that range. Within 1.5 eV of the Fermi level it is lowest (0.41) at −0.70 eV.", "The remaining notes are on the crystal's structure and ground state.", "The magnetic order is undecided, since the lowest states are too close to rank with confidence."]}, "run_times": {"this_property": ["Our DFT code, r²SCAN single point with density of states (4 atoms, 720 k-points, 3,969-point k-mesh for the density of states, spin-polarised): 84 s on 4 vCPUs (Intel Xeon).", "Our DFT code, r²SCAN single point with density of states (4 atoms, 2,023 k-points, 3,969-point k-mesh for the density of states, spin-polarised): 28 s on 16 vCPUs (AMD EPYC).", "Together these used 13 vCPU-minutes."]}}